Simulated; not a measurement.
{"material": "amorphous Si₃₆Ge₁₄S₅₀", "nominal_atomic_percent": {"Ge": 14.0, "S": 50.0, "Si": 36.0}, "how_its_cells_were_made": "A learned potential (a NEP) cooled 6 melts of about 100 atoms (starting temperature 1200 K) at 0.7 K/ps, under 0.3 GPa, and another, PET-MAD, annealed them. VASP, in r²SCAN+rVV10 without spin, then relaxed each glass's atoms and volume at 0 K. The melts were cooled under a load, which was chosen to bring six trial glasses near their measured densities. So fast a quench leaves more disorder than a real glass has, and the composition may really crystallise or unmix.", "cell": "Number 3 of 6. One cell's values scatter about the glass's.", "atoms_in_the_cell": {"Ge": 14, "S": 50, "Si": 36}, "structure": {"method": "A learned potential's quench, last relaxed in r²SCAN+rVV10 by our DFT code.", "cubic_cell_side_angstrom": 13.89, "positions_angstrom": {"Ge": [[3.13, 6.42, 0.78], [4.21, 12.31, 11.76], [5.74, 13.14, 5.3], [11.05, 4.71, 7.22], [3.28, 0.71, 13.57], [8.04, 9.31, 6.5], [4.91, 0.47, 3.33], [8.83, 7.74, 10.13], [4.64, 1.75, 9.68], [2.37, 2.75, 10.41], [5.12, 0.73, 11.99], [13.09, 8.55, 8.55], [11.25, 10.29, 8.15], [10.31, 0.09, 7.08]], "S": [[0.46, 7.46, 2.93], [13.27, 9.45, 13.14], [0.76, 2.45, 8.81], [8.55, 13.4, 12.96], [1.82, 10.26, 10.99], [8.89, 2.96, 3.22], [12.92, 5.03, 8.67], [0.52, 13.56, 11.12], [3.06, 8.31, 13.39], [9.0, 6.23, 4.51], [6.61, 10.65, 7.91], [7.98, 12.42, 2.45], [8.57, 5.26, 0.94], [3.18, 2.81, 6.17], [11.29, 6.66, 13.44], [10.33, 2.22, 0.12], [6.7, 0.22, 7.08], [11.98, 8.35, 5.3], [4.92, 11.4, 0.99], [3.26, 10.21, 5.68], [4.32, 5.05, 8.47], [13.79, 0.35, 2.34], [6.97, 9.63, 4.37], [12.03, 12.72, 13.6], [9.27, 12.9, 8.94], [7.01, 4.06, 6.54], [12.27, 11.35, 10.31], [4.21, 8.06, 10.11], [12.12, 12.1, 4.84], [10.07, 6.79, 8.22], [13.6, 2.05, 13.19], [9.05, 11.86, 5.82], [6.77, 2.53, 0.42], [0.02, 1.41, 5.68], [2.95, 6.0, 4.74], [10.64, 4.4, 11.45], [10.07, 9.99, 12.88], [1.43, 11.33, 0.8], [6.1, 5.29, 11.5], [8.06, 2.2, 11.03], [6.09, 5.29, 3.44], [1.04, 6.67, 10.97], [1.86, 3.07, 3.0], [6.23, 7.23, 6.6], [0.04, 4.74, 5.37], [11.08, 8.89, 2.14], [11.16, 0.88, 10.94], [2.63, 4.59, 13.41], [9.88, 2.95, 8.3], [3.58, 13.43, 9.45]], "Si": [[8.18, 4.97, 2.99], [9.13, 3.82, 10.07], [11.92, 10.93, 12.43], [7.05, 5.76, 5.27], [3.53, 12.35, 5.8], [12.82, 8.92, 3.4], [11.94, 6.7, 9.42], [9.52, 1.26, 12.24], [12.75, 0.34, 12.25], [2.43, 5.04, 11.33], [1.45, 1.33, 12.15], [1.11, 10.36, 5.92], [1.15, 1.21, 3.84], [6.1, 13.11, 1.65], [0.03, 8.31, 6.34], [2.41, 13.33, 7.65], [7.39, 11.67, 4.37], [7.77, 12.34, 7.57], [8.68, 3.11, 1.1], [2.01, 4.09, 4.87], [13.77, 11.0, 4.03], [6.33, 5.49, 7.97], [0.9, 6.65, 4.91], [0.57, 11.84, 7.68], [1.65, 1.61, 7.09], [2.48, 8.21, 11.34], [11.45, 8.69, 0.03], [10.64, 6.55, 11.37], [12.24, 12.29, 7.01], [7.6, 5.65, 9.95], [3.18, 12.31, 0.14], [4.39, 5.93, 10.42], [1.07, 12.44, 2.59], [2.76, 13.43, 3.86], [6.77, 0.47, 13.66], [0.25, 10.39, 9.52]]}}, "density": {"method": "The volume that VASP's r²SCAN+rVV10 gave after the learned potential's quench.", "known_error": "It was about 4% under the measured density in 32 chalcogenide glasses and films.", "g_per_cm3": 2.25}, "thermal_conductivity": {"method": "Calculated by the harmonic theory of Allen and Feldman, in r²SCAN+rVV10 without spin, by our plane-wave PAW DFT code. That relaxed the cell's atoms again at its volume, to 0.003 eV/Å, and found its force constants by perturbation theory, at 300 eV and Γ. They were interpolated to 4×4×4 wavevectors. The long-ranged forces of the Born charges are left out in this cell, where the filled and empty levels at that k-point, which may be a defect's, lie within 0.5 eV, and the levels there are smeared by 0.05 eV. A mode's diffusivity sums its couplings to the others by the heat flux, and we gave that sum's delta function a Gaussian's standard deviation of 0.73 meV, which is four spacings of the lower half of the modes. The modes have Bose–Einstein statistics, and the structure is frozen at every temperature. Anharmonicity, the long free paths of sound waves, any electrons' heat and a film's interfaces are left out.", "known_error": "It usually reads low, and it failed its check on changes. For about 35 chalcogenide glasses and films at room temperature, it gave a median of about 0.75 of the measured value, and 0.6 to 1.15 for eight in ten. Most bulk selenides read about 0.7, as did Ge₂Sb₂Te₅, the best-measured film, while one laboratory's films and two Te-rich glasses mostly read high. It followed the changes among bulk Ge–Ga–Se glasses, but among like tellurides it did worse than assuming none. Other temperatures are unchecked, and many such glasses soften or crystallise below 600 K.", "at_300_k_w_per_m_k": 0.233, "along_x_y_and_z_at_300_k_w_per_m_k": [0.2, 0.247, 0.251], "by_temperature_w_per_m_k": {"100 K": 0.175, "150 K": 0.203, "200 K": 0.218, "250 K": 0.227, "300 K": 0.233, "400 K": 0.239, "500 K": 0.243, "600 K": 0.245}}, "run_times": ["r²SCAN+rVV10 relaxation, perturbation theory and Allen–Feldman sums in our DFT code (100 atoms): 433 s on 16 vCPUs (AMD EPYC)."]}